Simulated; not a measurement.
{"formula": "Ba2AgIn", "space_group": "P4/mmm", "property": "Bader charges", "method": {"name": "r²SCAN, with Bader's analysis of the density", "program": "our DFT code", "known_error": "In our tests on over 100 crystals, our DFT code's and VASP's mean charges of an element differed by 0.01 e in the median, and by about 0.3 e at most, in perchlorates, where our DFT code's match a calculation with all the electrons."}, "notes": ["A Bader charge is not an oxidation state: in a salt it's usually smaller, and in an alloy it also counts how the atoms share the space.", "Our own script averages the atoms' charges, and gives any maximum of the density on a bond between two like atoms of a non-metal or metalloid to those atoms.", "Electrons between the atoms, as in an electride, count as an atom's unless the density has a maximum there."], "structure": {"cell": {"a": 6.019, "c": 4.04}, "sites": [["Ba", "2e", 0, 0.5, 0.5], ["Ag", "1a", 0, 0, 0], ["In", "1c", 0.5, 0.5, 0]], "relaxed_in": "r²SCAN", "starting_structure": "a calculated one from the Alexandria database"}, "values": {"mean_charges_e": {"Ba": 1.12, "Ag": -1.0, "In": -1.23}, "mean_basin_volumes_Å3": {"Ba": 31.1, "Ag": 39.2, "In": 45.0}}, "ground_state": {"method": "r²SCAN", "program": "our DFT code", "energy_above_hull_meV_per_atom": 51, "magnetic_order": "none"}, "notes_on_the_results": {"notes": ["The remaining notes are on the crystal's structure and ground state.", "Another structure of this formula, one from Alexandria in space group P2_1/m, lies 20 meV per atom below the crystal."]}, "run_times": {"this_property": ["Our DFT code, r²SCAN single point with Bader charges (4 atoms, 1,408 k-points): 33 s on 4 vCPUs (Intel Xeon)."]}}